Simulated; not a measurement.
{"formula": "La4Y11S22", "space_group": "C2/m", "property": "orbital make-up of the electronic states", "method": {"name": "r²SCAN, with Löwdin's projections of the states", "program": "our DFT code", "known_error": "In our tests on 61 crystals, our DFT code and VASP agreed within 0.05 eV on a centre and 1 point on a share nine times in ten, but another choice of orbitals often changes a share by 10 to 60% of itself, and typically moves a centre by 0.1 eV, or by 0.3 for an early metal's d and 0.7 for a metal's p."}, "notes": ["Our DFT code projects the states on free atoms' orbitals, made orthogonal by Löwdin's method, and our own script averages over energy, so counts and shares are approximate.", "A shell's centre is the mean energy of the middle 80% of its filled states, over all its element's atoms, and its marks are the means around their 10% and 90% points. Its count includes its share of the bonds, so a formally empty shell has one too.", "Energies are from the Fermi level, and states are counted down to −12 eV, or −17 for La 5d, Y 4d and S 3p. A shell may have gaps between its marks, so its centre is a mean and needn't be a level. Weight in a distant band can pull a mark far out, and the centre too.", "Densities of states are of both spins, and are converged to about 5%, except beside narrow peaks and in dips. Those at the Fermi level are averaged over about 0.1 eV, so beside a steep edge they take in its tail.", "The rest of the states lies in shells that aren't named, such as most elements' outer s, or in no orbital, as between the atoms. Most metals' empty p shells aren't projected on, so their neighbours' counts and shares take in part of that weight.", "The d shells of La and Y are wide enough to take in part of the neighbours' states, so their weight in the filled states and at the Fermi level can be too high.", "The f shell of La is empty in the free atom, so its count is mixed in from other states, and its weight in the filled states and at the Fermi level depends much on the projection."], "values": {"filled_shells": {"La 5d": {"electrons_per_atom": 1.8, "centre_eV": null, "lower_mark_eV": null, "upper_mark_eV": -2.3}, "La 4f": {"electrons_per_atom": 0.2, "centre_eV": -3.35, "lower_mark_eV": -4.7, "upper_mark_eV": -2.0}, "Y 4d": {"electrons_per_atom": 1.7, "centre_eV": null, "lower_mark_eV": null, "upper_mark_eV": -2.9}, "S 3p": {"electrons_per_atom": 4.7, "centre_eV": -3.9, "lower_mark_eV": -5.2, "upper_mark_eV": -2.7}}, "states_at_the_fermi_level_per_eV_per_atom": 0.073, "mean_states_per_eV_per_atom_in_ranges_from_the_fermi_level": {"−1.5 to 0 eV": 0.018, "−0.3 to 0 eV": 0.06, "0 to 0.3 eV": 0.091, "0 to 1.5 eV": 0.51}, "shares_at_the_fermi_level_percent": {"Y 4d": 42, "La 5d": 39, "S 3p": 9, "La 4f": 5, "the rest": 5}, "states_at_the_fermi_level_per_eV_per_atom_of_its_element": {"La 5d": 0.26, "La 4f": 0.035, "Y 4d": 0.1, "S 3p": 0.011}}, "structure": {"cell": {"a": 39.468, "b": 3.992, "c": 11.433, "beta": 91.72}, "sites": [["La", "4i", 0.1046, 0, 0.0105], ["La", "4i", 0.3672, 0, 0.349], ["Y", "2a", 0, 0, 0], ["Y", "4i", 0.0701, 0, 0.3597], ["Y", "4i", 0.2025, 0, 0.9413], ["Y", "4i", 0.2637, 0, 0.3518], ["Y", "4i", 0.3418, 0, 0.7001], ["Y", "4i", 0.4618, 0, 0.2707], ["S", "4i", 0.0079, 0, 0.2406], ["S", "4i", 0.0874, 0, 0.7525], ["S", "4i", 0.1354, 0, 0.4509], ["S", "4i", 0.1688, 0, 0.1504], ["S", "4i", 0.1893, 0, 0.6905], ["S", "4i", 0.2551, 0, 0.1192], ["S", "4i", 0.2799, 0, 0.5901], ["S", "4i", 0.3499, 0, 0.0927], ["S", "4i", 0.4069, 0, 0.788], ["S", "4i", 0.4429, 0, 0.4926], ["S", "4i", 0.4534, 0, 0.0312]], "relaxed_in": "r²SCAN", "starting_structure": "a calculated one from the Materials Project"}, "ground_state": {"method": "r²SCAN", "program": "our DFT code", "energy_above_hull_meV_per_atom": 0, "magnetic_order": "none"}, "notes_on_the_results": {"notes": ["Part of La 5d lies far down, among the s bands, which pull its lower mark down to −12.7 eV, and can pull its centre too, which comes out at −4.98 eV, so neither is given as a value.", "Part of Y 4d lies far down, among the s bands, which pull its lower mark down to −13.3 eV, and can pull its centre too, which comes out at −5.12 eV, so neither is given as a value.", "Within 1.5 eV of the Fermi level the density of states, per eV and atom and averaged over about 0.1 eV, is highest (2.26) at the upper end of that range. Unaveraged, it is under 0.002, as in a gap or a very light band, from about −1.83 to −0.58 eV.", "The remaining notes are on the crystal's structure and ground state.", "The ground state's Fermi level lies about 0.5 eV above a gap of about 1.3 eV, with 1 electron between them for every 37 atoms."]}, "run_times": {"this_property": ["Our DFT code, r²SCAN single point with density of states (37 atoms, 243 k-points, 1,734-point k-mesh for the density of states): 15 min on 16 vCPUs (AMD EPYC)."]}}